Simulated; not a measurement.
{"material": "amorphous Ga₀.₅Si₀.₅O₁.₀₇N₀.₄₆ on monolayer MoS₂", "family": "amorphous insulators on monolayer channels", "design": {"channel": "MoS2", "host": "Si", "guest": "Ga", "share": 0.5, "nitrogen": 0.3}, "what": "one periodic stack of amorphous Ga₀.₅Si₀.₅O₁.₀₇N₀.₄₆ and monolayer MoS₂, with two interfaces", "formula": "Ga27Mo12H8N25O61S24Si27", "method": "A stack is periodic, with one perfect trigonal prismatic sheet of 12 formula units between the two faces of a film of the insulator. The film was melted and quenched alone by the learned potential PET-MAD, with every mass set to 25 u, and four hydrogens on each face, which extra anions balance (two H₂O in an oxide). Restraints kept it within 21 Å, the anions apart, and each hydrogen on an anion near its face. That potential, with D3's dispersion, laid the sheet on the film and set the stack's height. Then r²SCAN+rVV10 relaxed its atoms for up to about eight steps at Γ, and r²SCAN at one other k-point lined up the sheet and the film's middle by the potentials at their atoms. The insulator's edges are medians over 6 cells of the glass alone, which PET-MAD quenched and r²SCAN relaxed. They are from PBE0 with 1/ε∞ of exact exchange, in one snapshot of PET-MAD's zero-point and 300 K vibrations. The sheet is cut from the 2H crystal, as r²SCAN+rVV10 relaxes that. Its edges are the free sheet's in HSE06, each moved as spin–orbit coupling moves r²SCAN's. The code is our DFT code, but for the crystal, the spin–orbit shifts and the glass's ε∞, which are VASP's.", "check_against_measurements": {"summary": "This method failed its check, against 20 barriers for holes by photoemission on MoS₂ and WS₂ of one or more layers. A change of insulator was 1.31 eV off (root mean square), where 0.5 was allowed and predicting no change gives 1.28. The values were 1.0 eV off, and the worst, one each of TiO₂ and ZnO, 2.5 eV. Three changes of channel on silica were 0.95 eV off, against 0.57. Six conduction edges by internal photoemission were from 0.4 eV too low to 1.4 eV too high. These figures are from before hydrogen was tethered to the anions in the melt. The channel's gap, which the barrier for electrons subtracts, is unchecked, as are the density, the permittivity and the bonds.", "properties": {}}, "caveats": ["The barriers rest on the dipoles of the film's faces, which the potential and the assumed amount of hydrogen set, and the standard errors leave that out. The potential feels no long-range field, and nothing keeps a film unpolarised. So a stack's barriers are for the film's middle, between faces whose own can differ by 2 eV. An insulator that is grown on a sheet may meet it quite differently, and its screening of the sheet's gap isn't included.", "A stack has a gap if r²SCAN gives it over 0.3 eV at its one k-point. The others are averaged in, and the mean is unsound if they are the majority.", "By our own rule, a cell is partly crystallised if its cations' strongest Bragg peak is over half a perfect crystal's. Glassy ones have 0.15 to 0.4 of it, and some lie between.", "The hybrid's gaps of these glasses can miss those of real films by about 2 eV either way. Silica's is 9.9 eV against a measured 8.9 (Afanas'ev and Stesmans, 2000).", "The quick quench leaves defects in some films, such as molecules of water, or silicon with under four anions."], "against_photoemission": "This very pair wasn't compared. In the check's SiO₂ on monolayer MoS₂, the insulator's conduction edge over the channel's valence edge is 1.41 eV above one group's measured value. In the check's SiO₂ on multilayer MoS₂, the insulator's conduction edge over the channel's valence edge is 0.97 eV above one group's measured value. Nitrogen moves the valence edge, and this design may miss by another amount.", "this_stack": {"electron_barrier_ev": 1.255, "hole_barrier_ev": 1.946, "r2scan_gap_at_one_k_point_ev": 2.1}, "mean_of_all_stacks": {"electron_barrier_ev": 1.53, "hole_barrier_ev": 1.676, "percent_with_a_gap": 81.25}, "partly_crystallised": false, "strongest_bragg_peak_of_the_cations": 0.178, "closest_pair_across_without_hydrogen": {"atoms": "S–O", "angstrom": 2.99}, "hydrogens_on_no_anion": 0, "oxygens_with_two_or_more_hydrogens": 1, "silicons_with_under_four_anions": 0, "quench_ps": 15.0, "structure_from_learned_potential": {"lattice_angstrom": [[11.0, 0.0, 0.0], [-5.5, 9.526, 0.0], [0.0, 0.0, 25.899]], "sites_fractional": [["Mo", 0.1447, 0.6563, 0.0534], ["S", 0.8065, 0.3212, 0.9962], ["S", 0.8105, 0.324, 0.1153], ["Mo", 0.3099, 0.9902, 0.0543], ["S", 0.9756, 0.6545, 0.9942], ["S", 0.9775, 0.6592, 0.1121], ["Mo", 0.1434, 0.1562, 0.0541], ["S", 0.8099, 0.8244, 0.994], ["S", 0.8115, 0.8244, 0.1137], ["Mo", 0.31, 0.4895, 0.0542], ["S", 0.9772, 0.1577, 0.9939], ["S", 0.9775, 0.1571, 0.1143], ["Mo", 0.4771, 0.8234, 0.0543], ["S", 0.1435, 0.4886, 0.9939], ["S", 0.1443, 0.4906, 0.1142], ["Mo", 0.4759, 0.3231, 0.0549], ["S", 0.1452, 0.9911, 0.9936], ["S", 0.1435, 0.9902, 0.114], ["Mo", 0.6433, 0.6571, 0.0546], ["S", 0.3102, 0.3232, 0.9943], ["S", 0.3088, 0.3232, 0.1145], ["Mo", 0.8106, 0.9909, 0.0542], ["S", 0.4768, 0.6564, 0.9944], ["S", 0.4765, 0.6567, 0.1144], ["Mo", 0.6416, 0.1555, 0.0558], ["S", 0.3118, 0.8245, 0.9939], ["S", 0.3099, 0.823, 0.1141], ["Mo", 0.8083, 0.4892, 0.0548], ["S", 0.4772, 0.1571, 0.995], ["S", 0.4745, 0.156, 0.1154], ["Mo", 0.9782, 0.8254, 0.0533], ["S", 0.6427, 0.4907, 0.9951], ["S", 0.643, 0.4911, 0.1149], ["Mo", 0.977, 0.3233, 0.0544], ["S", 0.6434, 0.9914, 0.9947], ["S", 0.6433, 0.9886, 0.1149], ["O", 0.9307, 0.9758, 0.2315], ["O", 0.226, 0.8592, 0.2773], ["Si", 0.4983, 0.739, 0.8358], ["O", 0.0259, 0.0274, 0.7334], ["O", 0.2557, 0.0263, 0.7113], ["Ga", 0.005, 0.9787, 0.8082], ["Si", 0.7118, 0.7641, 0.768], ["O", 0.8307, 0.762, 0.2978], ["Si", 0.8434, 0.9982, 0.388], ["Ga", 0.698, 0.1668, 0.4192], ["Si", 0.3328, 0.6932, 0.3941], ["N", 0.9778, 0.7873, 0.6722], ["Ga", 0.8982, 0.9261, 0.4932], ["Ga", 0.3646, 0.7896, 0.5189], ["O", 0.2108, 0.5875, 0.523], ["O", 0.5691, 0.2898, 0.7939], ["Si", 0.286, 0.4214, 0.7041], ["O", 0.1246, 0.2389, 0.3893], ["Ga", 0.2318, 0.4632, 0.3054], ["O", 0.0578, 0.0631, 0.8702], ["N", 0.6957, 0.0181, 0.3864], ["N", 0.8248, 0.2442, 0.638], ["O", 0.4272, 0.7569, 0.5811], ["O", 0.568, 0.9006, 0.8579], ["O", 0.2336, 0.381, 0.8631], ["O", 0.3843, 0.9502, 0.8168], ["N", 0.4018, 0.3542, 0.3999], ["N", 0.0692, 0.5849, 0.6246], ["Si", 0.6605, 0.2503, 0.7547], ["Si", 0.1805, 0.6171, 0.6793], ["Ga", 0.4673, 0.4422, 0.4784], ["Ga", 0.0114, 0.3769, 0.6205], ["N", 0.9269, 0.0434, 0.3289], ["O", 0.5005, 0.0383, 0.2975], ["N", 0.5031, 0.9861, 0.521], ["Si", 0.2015, 0.991, 0.5113], ["N", 0.6184, 0.423, 0.4904], ["Si", 0.2539, 0.3778, 0.4147], ["O", 0.7483, 0.5005, 0.269], ["O", 0.9268, 0.5661, 0.8206], ["O", 0.5511, 0.2058, 0.4057], ["Ga", 0.9106, 0.6127, 0.6461], ["Si", 0.9749, 0.4965, 0.7748], ["O", 0.9329, 0.0463, 0.4397], ["O", 0.8152, 0.8935, 0.8034], ["O", 0.0573, 0.5734, 0.4313], ["O", 0.2405, 0.1816, 0.788], ["O", 0.5876, 0.1522, 0.8727], ["Ga", 0.4932, 0.7043, 0.7084], ["O", 0.1612, 0.4526, 0.6787], ["Ga", 0.229, 0.213, 0.8577], ["O", 0.0615, 0.9903, 0.5294], ["Si", 0.1964, 0.1297, 0.7311], ["Ga", 0.5964, 0.8075, 0.4275], ["N", 0.5951, 0.2277, 0.6925], ["Si", 0.2247, 0.4782, 0.8196], ["Ga", 0.6771, 0.3962, 0.4244], ["O", 0.6152, 0.9483, 0.6505], ["O", 0.2856, 0.4591, 0.7645], ["O", 0.4723, 0.7733, 0.3564], ["N", 0.3207, 0.6508, 0.8418], ["O", 0.5974, 0.2229, 0.5835], ["Ga", 0.135, 0.8108, 0.3418], ["Ga", 0.1728, 0.6658, 0.2579], ["Ga", 0.734, 0.4462, 0.5462], ["O", 0.896, 0.0413, 0.6469], ["O", 0.6876, 0.8929, 0.4896], ["O", 0.5684, 0.658, 0.8736], ["N", 0.3115, 0.6174, 0.2627], ["O", 0.8278, 0.3705, 0.7514], ["N", 0.5442, 0.5637, 0.3119], ["O", 0.0332, 0.3525, 0.4768], ["O", 0.9316, 0.3827, 0.9028], ["O", 0.7648, 0.0419, 0.5666], ["Ga", 0.1245, 0.7648, 0.4449], ["O", 0.122, 0.7479, 0.8863], ["Si", 0.5427, 0.2703, 0.8575], ["Si", 0.5319, 0.5159, 0.3753], ["N", 0.8333, 0.3641, 0.4129], ["Si", 0.4478, 0.8535, 0.6303], ["N", 0.7071, 0.543, 0.3748], ["Ga", 0.5992, 0.9623, 0.3226], ["O", 0.7159, 0.6227, 0.7836], ["N", 0.5473, 0.7356, 0.7764], ["N", 0.3548, 0.7465, 0.6815], ["O", 0.0134, 0.5891, 0.2212], ["O", 0.4083, 0.7448, 0.4514], ["Ga", 0.0801, 0.6344, 0.5519], ["Ga", 0.4181, 0.0796, 0.6785], ["N", 0.911, 0.4932, 0.521], ["O", 0.6554, 0.4228, 0.8815], ["O", 0.2425, 0.0296, 0.4504], ["O", 0.8491, 0.7442, 0.4812], ["N", 0.6614, 0.8749, 0.2759], ["O", 0.7554, 0.8245, 0.3886], ["N", 0.1833, 0.8155, 0.5141], ["Ga", 0.4997, 0.6978, 0.2843], ["O", 0.1912, 0.2809, 0.2914], ["O", 0.8677, 0.7162, 0.8805], ["N", 0.3949, 0.9739, 0.6202], ["Si", 0.3515, 0.027, 0.2903], ["O", 0.2421, 0.2607, 0.6915], ["N", 0.2826, 0.3988, 0.481], ["Si", 0.7733, 0.0671, 0.6284], ["Si", 0.8308, 0.9107, 0.2818], ["Ga", 0.6877, 0.5791, 0.8503], ["O", 0.2568, 0.7897, 0.39], ["N", 0.0611, 0.8424, 0.7984], ["Si", 0.6978, 0.294, 0.637], ["O", 0.3564, 0.1385, 0.2491], ["O", 0.7491, 0.1709, 0.4859], ["Ga", 0.076, 0.797, 0.7318], ["Ga", 0.9014, 0.9029, 0.6803], ["O", 0.3915, 0.2263, 0.8793], ["Ga", 0.8271, 0.7122, 0.4132], ["Ga", 0.9843, 0.4669, 0.364], ["N", 0.2618, 0.5179, 0.3802], ["O", 0.0154, 0.3414, 0.3246], ["Si", 0.4599, 0.0725, 0.5652], ["Ga", 0.3616, 0.1551, 0.4019], ["Si", 0.059, 0.2141, 0.3308], ["O", 0.0553, 0.6187, 0.321], ["Si", 0.7158, 0.5954, 0.307], ["N", 0.0836, 0.6232, 0.7308], ["Si", 0.6725, 0.0239, 0.5163], ["O", 0.0177, 0.7956, 0.395], ["O", 0.4355, 0.531, 0.681], ["O", 0.3372, 0.1028, 0.5448], ["O", 0.0621, 0.4345, 0.8051], ["Ga", 0.2713, 0.7873, 0.8477], ["Si", 0.1655, 0.4202, 0.5176], ["O", 0.2782, 0.0354, 0.3451], ["Si", 0.0016, 0.7231, 0.8451], ["O", 0.6417, 0.1024, 0.7789], ["O", 0.5386, 0.6093, 0.4267], ["N", 0.7509, 0.464, 0.6197], ["O", 0.7177, 0.7857, 0.705], ["Si", 0.9461, 0.4331, 0.4668], ["Si", 0.5505, 0.0268, 0.8312], ["O", 0.1172, 0.3489, 0.5734], ["H", 0.8395, 0.5378, 0.2516], ["H", 0.2985, 0.18, 0.2568], ["H", 0.0235, 0.6, 0.1843], ["H", 0.8949, 0.9324, 0.1984], ["H", 0.9753, 0.3784, 0.8711], ["H", 0.8818, 0.8047, 0.8942], ["H", 0.8535, 0.3937, 0.8923], ["H", 0.5346, 0.6402, 0.9094]]}, "structure_after_r2scan": {"lattice_angstrom": [[11.0, 0.0, 0.0], [-5.5, 9.526, 0.0], [0.0, 0.0, 25.899]], "sites_fractional": [["Mo", 0.1842, 0.7559, 0.0509], ["S", 0.8506, 0.4234, 0.9908], ["S", 0.851, 0.422, 0.1111], ["Mo", 0.3507, 0.0889, 0.0512], ["S", 0.0174, 0.7564, 0.9914], ["S", 0.0183, 0.7574, 0.1114], ["Mo", 0.1844, 0.2559, 0.0505], ["S", 0.8507, 0.9216, 0.9902], ["S", 0.8506, 0.9231, 0.1104], ["Mo", 0.3512, 0.5889, 0.0509], ["S", 0.0182, 0.2563, 0.9899], ["S", 0.0176, 0.2557, 0.1108], ["Mo", 0.5177, 0.9226, 0.051], ["S", 0.1849, 0.5894, 0.9904], ["S", 0.1847, 0.5888, 0.1108], ["Mo", 0.5177, 0.4219, 0.0513], ["S", 0.1848, 0.0891, 0.9904], ["S", 0.1843, 0.0899, 0.1113], ["Mo", 0.6836, 0.7554, 0.051], ["S", 0.3527, 0.423, 0.9903], ["S", 0.3505, 0.4219, 0.1113], ["Mo", 0.851, 0.0899, 0.0502], ["S", 0.5174, 0.7559, 0.9906], ["S", 0.5172, 0.7556, 0.1114], ["Mo", 0.6842, 0.2552, 0.0511], ["S", 0.3508, 0.9224, 0.9904], ["S", 0.3508, 0.9221, 0.1114], ["Mo", 0.8511, 0.5898, 0.0514], ["S", 0.5175, 0.2549, 0.9915], ["S", 0.5176, 0.255, 0.1116], ["Mo", 0.0182, 0.9233, 0.0509], ["S", 0.6838, 0.5886, 0.9912], ["S", 0.6841, 0.5893, 0.1117], ["Mo", 0.0177, 0.4222, 0.0504], ["S", 0.6836, 0.0889, 0.9904], ["S", 0.6848, 0.0888, 0.1111], ["O", 0.9248, 0.9559, 0.2332], ["O", 0.2232, 0.8398, 0.2781], ["Si", 0.4821, 0.7135, 0.8357], ["O", 0.0176, 0.0061, 0.7369], ["O", 0.2421, 0.9992, 0.7122], ["Ga", 0.9899, 0.9502, 0.8099], ["Si", 0.6979, 0.7351, 0.769], ["O", 0.823, 0.7415, 0.299], ["Si", 0.8357, 0.977, 0.3893], ["Ga", 0.6894, 0.1445, 0.4211], ["Si", 0.3263, 0.6734, 0.3949], ["N", 0.97, 0.767, 0.6734], ["Ga", 0.8912, 0.904, 0.494], ["Ga", 0.3565, 0.7684, 0.52], ["O", 0.203, 0.5668, 0.5239], ["O", 0.5623, 0.2701, 0.7969], ["Si", 0.2739, 0.3964, 0.7038], ["O", 0.1173, 0.2189, 0.3901], ["Ga", 0.2228, 0.4417, 0.3062], ["O", 0.0491, 0.0457, 0.8689], ["N", 0.6864, 0.9943, 0.3887], ["N", 0.8141, 0.2215, 0.6398], ["O", 0.4212, 0.7356, 0.5817], ["O", 0.5521, 0.8741, 0.8586], ["O", 0.2229, 0.3597, 0.8626], ["O", 0.3734, 0.9275, 0.8149], ["N", 0.3942, 0.3331, 0.4016], ["N", 0.0591, 0.5628, 0.6254], ["Si", 0.6499, 0.2276, 0.757], ["Si", 0.1695, 0.5935, 0.68], ["Ga", 0.4595, 0.4191, 0.4798], ["Ga", 0.9992, 0.3549, 0.621], ["N", 0.9181, 0.0227, 0.3302], ["O", 0.496, 0.0202, 0.2998], ["N", 0.497, 0.9651, 0.5227], ["Si", 0.194, 0.9685, 0.5128], ["N", 0.611, 0.4003, 0.4921], ["Si", 0.2458, 0.3576, 0.4161], ["O", 0.7411, 0.4808, 0.2695], ["O", 0.914, 0.5392, 0.822], ["O", 0.5429, 0.1848, 0.408], ["Ga", 0.9015, 0.5905, 0.6487], ["Si", 0.9623, 0.4715, 0.7755], ["O", 0.9266, 0.0244, 0.4407], ["O", 0.8011, 0.8626, 0.8053], ["O", 0.0467, 0.5549, 0.4323], ["O", 0.2474, 0.1676, 0.7873], ["O", 0.5626, 0.1216, 0.8758], ["Ga", 0.4807, 0.6775, 0.709], ["O", 0.1502, 0.429, 0.6786], ["Ga", 0.2211, 0.193, 0.856], ["O", 0.0537, 0.9681, 0.5305], ["Si", 0.1884, 0.1076, 0.7325], ["Ga", 0.5906, 0.786, 0.4298], ["N", 0.5826, 0.2013, 0.6948], ["Si", 0.211, 0.4547, 0.8189], ["Ga", 0.6712, 0.3755, 0.426], ["O", 0.6055, 0.9257, 0.652], ["O", 0.274, 0.4361, 0.7639], ["O", 0.4628, 0.7518, 0.3563], ["N", 0.3046, 0.6275, 0.8398], ["O", 0.5875, 0.2004, 0.5859], ["Ga", 0.1307, 0.7905, 0.3423], ["Ga", 0.166, 0.6468, 0.2576], ["Ga", 0.7238, 0.4192, 0.5484], ["O", 0.8864, 0.0194, 0.6503], ["O", 0.6822, 0.8712, 0.4918], ["O", 0.5439, 0.6229, 0.873], ["N", 0.3023, 0.5953, 0.2634], ["O", 0.816, 0.3483, 0.7509], ["N", 0.5368, 0.5436, 0.3133], ["O", 0.0279, 0.3345, 0.4761], ["O", 0.8526, 0.2523, 0.8903], ["O", 0.7583, 0.0203, 0.5689], ["Ga", 0.1173, 0.7472, 0.4458], ["O", 0.1098, 0.7189, 0.8868], ["Si", 0.532, 0.2485, 0.8604], ["Si", 0.5244, 0.4945, 0.3766], ["N", 0.8259, 0.3422, 0.4139], ["Si", 0.4385, 0.8305, 0.6313], ["N", 0.6995, 0.521, 0.3755], ["Ga", 0.5913, 0.94, 0.3244], ["O", 0.7008, 0.5933, 0.785], ["N", 0.5352, 0.7113, 0.7766], ["N", 0.3441, 0.7224, 0.6821], ["O", 0.0143, 0.5899, 0.2176], ["O", 0.4027, 0.7256, 0.4522], ["Ga", 0.0713, 0.6129, 0.553], ["Ga", 0.4065, 0.0524, 0.6802], ["N", 0.9021, 0.4694, 0.5229], ["O", 0.6454, 0.4009, 0.8849], ["O", 0.2344, 0.0058, 0.4515], ["O", 0.8453, 0.7233, 0.4809], ["N", 0.6537, 0.8537, 0.2773], ["O", 0.7479, 0.8031, 0.3899], ["N", 0.1766, 0.7944, 0.5152], ["Ga", 0.4907, 0.6767, 0.2854], ["O", 0.1832, 0.2595, 0.2922], ["O", 0.8551, 0.6916, 0.881], ["N", 0.3843, 0.9498, 0.621], ["Si", 0.3466, 0.0074, 0.2915], ["O", 0.2282, 0.2349, 0.6914], ["N", 0.275, 0.3773, 0.4823], ["Si", 0.7642, 0.0452, 0.6308], ["Si", 0.8229, 0.8901, 0.2828], ["Ga", 0.6735, 0.5533, 0.8521], ["O", 0.2498, 0.7695, 0.3914], ["N", 0.0517, 0.8173, 0.8002], ["Si", 0.687, 0.2708, 0.6399], ["O", 0.3533, 0.1192, 0.2501], ["O", 0.7434, 0.1492, 0.4876], ["Ga", 0.0694, 0.7769, 0.7328], ["Ga", 0.8917, 0.8805, 0.6832], ["O", 0.3816, 0.2116, 0.8814], ["Ga", 0.8217, 0.6919, 0.4129], ["Ga", 0.9784, 0.4476, 0.3652], ["N", 0.2539, 0.4975, 0.3812], ["O", 0.0079, 0.3212, 0.3254], ["Si", 0.4517, 0.0502, 0.5666], ["Ga", 0.3534, 0.134, 0.4031], ["Si", 0.0509, 0.1931, 0.3316], ["O", 0.0494, 0.5981, 0.321], ["Si", 0.708, 0.575, 0.3079], ["N", 0.0712, 0.5989, 0.7314], ["Si", 0.6667, 0.0026, 0.5184], ["O", 0.0111, 0.7754, 0.3945], ["O", 0.4238, 0.5052, 0.6805], ["O", 0.3301, 0.0815, 0.5457], ["O", 0.048, 0.4068, 0.8045], ["Ga", 0.2565, 0.7655, 0.8453], ["Si", 0.1572, 0.3991, 0.5183], ["O", 0.271, 0.014, 0.3461], ["Si", 0.9887, 0.696, 0.8465], ["O", 0.634, 0.0821, 0.782], ["O", 0.5324, 0.5881, 0.4281], ["N", 0.7424, 0.4407, 0.6221], ["O", 0.7081, 0.7586, 0.7061], ["Si", 0.9384, 0.4132, 0.4678], ["Si", 0.5375, 0.0033, 0.833], ["O", 0.1039, 0.3263, 0.5737], ["H", 0.8304, 0.5215, 0.2508], ["H", 0.2916, 0.1574, 0.2552], ["H", 0.0171, 0.5515, 0.1845], ["H", 0.8868, 0.9322, 0.1987], ["H", 0.9378, 0.2705, 0.873], ["H", 0.8699, 0.7772, 0.8977], ["H", 0.8589, 0.3429, 0.8921], ["H", 0.479, 0.5659, 0.9002]]}, "definitions": "The barrier for holes is the channel's valence edge less the insulator's, and that for electrons is the insulator's conduction edge less the channel's. By our own rule, the glass's valence edge passes over one filled level for every 20 anions, which in oxides usually puts it 0.2 to 0.7 eV under the highest, and with nitrogen can put it further. Its conduction edge passes over up to as many empty levels that are spread over fewer than ten atoms.", "run_times": ["r²SCAN and HSE06 on the channel in our DFT code, 2 runs (3 to 12 atoms): 8 to 30 s each on 16 vCPUs (AMD EPYC, Intel Xeon).", "melt, quench and vibrations of the glass with PET-MAD, 6 runs (126 atoms): 2,041 to 3,072 s each on 4 vCPUs (AMD EPYC).", "r²SCAN relaxation of the glass in our DFT code, 6 runs (126 atoms): 145 to 223 s each on 16 vCPUs (AMD EPYC).", "levels of the glass in our DFT code, once with HSE06 and twice with dielectric-dependent PBE0, 6 runs (126 atoms): 369 to 1,123 s each on 16 vCPUs (AMD EPYC, Intel Xeon).", "melt and quench of the film with PET-MAD, 16 runs (148 atoms): 1,185 to 3,159 s each on 4 vCPUs (AMD EPYC, Intel Xeon).", "relaxation of the sheet on the film with PET-MAD and D3, 16 runs (184 atoms): 229 to 668 s each on 4 vCPUs (AMD EPYC, Intel Xeon).", "r²SCAN+rVV10 relaxation of the stack in our DFT code, 16 runs (184 atoms): 61 to 153 s each on 16 vCPUs (AMD EPYC)."]}